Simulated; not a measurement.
{"formula": "Tl3AsSe3", "space_group": "R3m", "property": "relaxed structure and ground state", "method": {"name": "optB86b-vdW", "program": "VASP 6.6.1", "in_general": "The crystal is relaxed with density functional theory in VASP, a plane-wave PAW code, using optB86b-vdW, a nonlocal van der Waals functional, with spin. DFT starts from a learned potential's guess (PET-MAD or PET-OMat) where that lies near the starting structure, and from the starting structure too where the guess goes far. A few collinear magnetic orders are tried wherever a moment survives, and the relaxation keeps the starting symmetry unless such an order lowers it. All this is at 0 K, for perfectly ordered crystals, without zero-point energy, spin–orbit coupling or a Hubbard U. VASP gives the energies, forces and stresses, and our own optimiser moves the atoms and the cell, with the stress corrected for the finite cutoff.", "caveats": ["Spin–orbit coupling, which is left out, may narrow or close this gap. In our tests on 202 insulators with thallium, pooled over methods from PBE and r²SCAN to hybrids and G₀W₀, it took 0.15 eV off the gap in the median, and up to 1.0."]}, "values": {"volume_Å3_per_atom": 28.97, "density_g_per_cm3": 7.57, "formation_energy_eV_per_atom": -0.301, "band_gap_eV": 0.5, "least_direct_gap_eV": 0.5, "magnetic_order": "none"}, "structure": {"cell": {"a": 9.938, "c": 7.112}, "sites": [["Tl", "9b", 0.1288, 0.8712, 0], ["As", "3a", 0, 0, 0.5957], ["Se", "9b", 0.1266, 0.8734, 0.445]], "relaxed_in": "optB86b-vdW", "starting_structure": "a calculated one from the Materials Project", "before_relaxation": {"space_group": "R3m", "cell": {"a": 10.11, "c": 7.133}, "sites": [["Tl", "9b", 0.1321, 0.8679, 0], ["As", "3a", 0, 0, 0.5914], ["Se", "9b", 0.1235, 0.8765, 0.4455]]}}, "notes_on_the_results": {"notes": ["Relaxed Tl₃AsSe₃: space group R3m, 7 atoms in the primitive cell, 28.97 Å³ per atom, 7.57 g/cm³", "Neighbours: Tl has 5 Se (1 at 3.16, 2 at 3.18 and 2 at 3.49 Å) [1 more Se at 3.95 Å]. As has 3 Se at 2.43 Å [AsSe₃ trigonal pyramid]. Se has 1 As at 2.43 Å and 5 Tl (1 at 3.16, 2 at 3.18 and 2 at 3.49 Å). The shortest Tl–As distance is 3.63 Å and Tl–Tl 3.84 Å.", "Formation energy: −0.301 eV per atom, from hcp Tl (space group P6_3/mmc), grey As (space group R-3m) and trigonal Se (space group P3_121).", "Magnetism: no moments survive from a start with parallel spins.", "Band gap (optB86b-vdW): 0.50 eV, direct, at the zone-boundary point k = (0, 1, 0.5). Spin–orbit coupling, which is left out, may narrow or close this gap. In our tests on 202 insulators with thallium, pooled over methods from PBE and r²SCAN to hybrids and G₀W₀, it took 0.15 eV off the gap in the median, and up to 1.0. Here k is in the reciprocal axes of the conventional cell."]}, "run_times": {"this_calculation": ["VASP, optB86b-vdW single point (7 atoms, 3×3×3 k-mesh, spin-polarised, light settings): 35 s on 16 vCPUs (AMD EPYC).", "The learned potential PET-OMat, finite-difference Hessian to precondition DFT's relaxation, 2 runs (7 atoms): 9 to 11 s each on 4 vCPUs (AMD EPYC).", "VASP, optB86b-vdW relaxation, 2 runs (7 atoms): 2.5 min (5×5×5 k-mesh, 4 steps) and 2.7 min (3×3×3 k-mesh, 5 steps) on 16 vCPUs (AMD EPYC).", "VASP, optB86b-vdW single point with band energies (7 atoms, 5×5×5 k-mesh, bands at 140 k-points): 2.3 min on 16 vCPUs (AMD EPYC).", "Together these used 2.1 vCPU-hours."]}}